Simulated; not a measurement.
{"formula": "K2AgTaSe4", "space_group": "Fddd", "property": "relaxed structure and formation energy", "method": {"name": "r²SCAN+rVV10", "program": "dft"}, "notes": ["A learned potential took the relaxation's first steps, and DFT finished it. No distortion of lower symmetry was looked for, except any that an order of spins or orbitals brings, so the crystal may be unstable against one.", "The values with spin–orbit coupling rest on a further run, with no atom moved. All the others leave it out.", "The hull is built from a list of measured and predicted phases of these elements, in the same method. Most of those were relaxed by a learned potential and then loosely by DFT, which in a few left the potential's cell as it was.", "In our tests the cohesive energies of 22 transition metals missed by 0.4 eV per atom on average, and a compound carries its elements' errors in proportion.", "The formation energy is relative to bcc K, fcc Ag, bcc Ta and trigonal Se.", "Our list of phases has no other structure of this formula, so none was compared.", "r²SCAN+rVV10 puts Cu's and Ag's filled d levels too high, so such a compound's gap is typically 0.6 to 1.1 eV too narrow, and can close."], "structure": {"origin_choice": 2, "cell": {"a": 6.064, "b": 13.464, "c": 23.334}, "sites": [["K", "16g", 0.125, 0.125, 0.4429], ["Ag", "8a", 0.125, 0.125, 0.125], ["Ta", "8b", 0.125, 0.125, 0.625], ["Se", "32h", 0.0932, 0.2679, 0.9354]], "relaxed_in": "r²SCAN+rVV10", "before_relaxation": {"source": "a calculated one, made by putting other elements into a structure from the Materials Project or the Crystallography Open Database and relaxing it with the learned potential PET-OMat", "space_group": "Fddd", "origin_choice": 2, "cell": {"a": 6.144, "b": 13.912, "c": 24.036}, "sites": [["K", "16g", 0.125, 0.125, 0.4436], ["Ag", "8a", 0.125, 0.125, 0.125], ["Ta", "8b", 0.125, 0.125, 0.625], ["Se", "32h", 0.0923, 0.2704, 0.9341]]}}, "values": {"formation_energy_eV_per_atom": -1.052, "energy_above_hull_meV_per_atom": 0, "cohesive_energy_eV_per_atom": 4.07, "band_gap_eV": 2.28, "gap_is_direct": true, "least_direct_gap_eV": 2.28, "density_g_per_cm3": 4.76, "volume_Å3_per_atom": 29.77, "magnetic_order": "none", "formation_energy_with_spin_orbit_eV_per_atom": -1.052, "band_gap_with_spin_orbit_eV": 2.26, "least_direct_gap_with_spin_orbit_eV": 2.26, "dimensions_of_bonding": 3, "is_polar": false, "nearest_neighbours_Å": {"Ta–Se": 2.41, "Ag–Se": 2.64, "K–Se": 3.43}, "neighbours": {"K": "8 Se at 3.43 to 3.76 Å", "Ag": "4 Se at 2.64 Å and 2 Ta at 3.03 Å [AgSe₄ tetrahedron, angles 99 to 116°]", "Ta": "4 Se at 2.41 Å and 2 Ag at 3.03 Å [TaSe₄ tetrahedron, angles 107 to 113°]", "Se": "1 Ta at 2.41 Å, 1 Ag at 2.64 Å (Ta–Se–Ag 74°) and 4 K at 3.43 to 3.76 Å"}, "lowest_mixture_of_other_formulas": [{"formula": "K3Ag3Ta2Se8", "space_group": "C2/c", "share_of_atoms": 0.667, "formation_energy_eV_per_atom": -0.904, "structure_is_from": "the Materials Project"}, {"formula": "K3TaSe4", "space_group": "Cmc2_1", "share_of_atoms": 0.333, "formation_energy_eV_per_atom": -1.31, "structure_is_from": "our own calculations"}], "energy_above_that_mixture_meV_per_atom": -13}, "notes_on_the_results": {"notes": ["Through its 4 Se, Ag shares edges with 2 Ta. Through its 4 Se, Ta shares edges with 2 Ag. That count leaves out K.", "The relaxed crystal is itself among the listed phases, one from our own calculations.", "No moments survive from a start with parallel spins.", "The band gap is direct, at a point near k = (0.48, 0, 0). Here k is in the reciprocal axes of the conventional cell."], "on_the_method": {"known_error": "On compounds with a large volume per atom in our tests, it missed measured formation enthalpies by 0.06 eV per atom and volumes by 1.7% on average. Its competing phases and elements may have used any of our builds. Put on one zero, their energies agreed within 0.13 meV per atom in nine of ten, but about one magnetic run in fifty ended in another state."}}, "run_times": {"relaxation_and_ground_state": ["The learned potential PET-MAD, first guess at the structure, which DFT may not use (16 atoms): 14 s on 4 vCPUs (Intel Xeon).", "r²SCAN+rVV10 single point, 2 runs (16 atoms): 13 s (15 k-points) and 34 s (20 k-points, spin-polarised) on 4 vCPUs (Intel Xeon).", "r²SCAN+rVV10 single point (16 atoms, 96 k-points): 13 s on 16 vCPUs (Intel Xeon).", "r²SCAN+rVV10 relaxation (16 atoms, 20 k-points, 6 steps): 10 s on 16 vCPUs (Intel Xeon).", "r²SCAN+rVV10 single point with band energies, 2 runs (16 atoms, 20 k-points): 12 s (bands at 24 k-points) and 17 s (bands at 46 k-points) on 16 vCPUs (Intel Xeon).", "r²SCAN+rVV10 single point with band energies (16 atoms, 20 k-points, bands at 9 k-points): 18 s on 4 vCPUs (Intel Xeon).", "r²SCAN+rVV10+SOC single point with band energies (16 atoms, 15 k-points, bands at 10 k-points): 26 s on 16 vCPUs (Intel Xeon).", "Together these used 26 vCPU-minutes."]}}